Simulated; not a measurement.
{"formula": "LiAl(PO4)(OH)", "space_group": "P-1", "property": "the electronic and static permittivities, Born charges and optical vibrations at Γ", "method": {"name": "the dielectric response, starting from the crystal as relaxed in PBE+D3", "program": "our DFT code", "run_in": "PBE+D3", "as_run": ["Our DFT code calculated the response to a field and the vibrations at Γ by perturbation theory in PBE+D3, for the relaxed crystal."], "by_quantity": ["birefringence: PBE+D3, of the electrons alone, at long wavelengths; in size", "refractive index: PBE+D3, of the electrons alone, at long wavelengths"], "in_general": "Perturbation theory gives the electronic permittivity and, except in most magnets, the Born charges. Where it can't take the ground state's functional, another stands in. Harmonic vibrations give the ions' part. Against measurements, r²SCAN's electronic permittivity was typically 5% off (HSE06's 2%), at worst 31% high or 66% low, and the top frequency 3%. Across 120 crystals, r²SCAN's static permittivity was typically 4% off below 20, and 21% above. Our DFT code gives the electrons' response and force constants. A repeat uses VASP. Our own scripts take slopes where runs give only forces or Berry phases, impose symmetry and sum rules, find the modes, and apply Gonze and Lee's formulas."}, "notes": ["Our DFT code calculated the response to a field and the vibrations at Γ by perturbation theory in PBE+D3, for the relaxed crystal."], "structure": {"cell": {"a": 5.032, "b": 5.216, "c": 7.044, "alpha": 106.52, "beta": 109.16, "gamma": 98.1}, "sites": [["Li", "2i", 0.2527, 0.6107, 0.1847], ["Al", "1a", 0, 0, 0], ["Al", "1b", 0, 0, 0.5], ["H", "2i", 0.3455, 0.0721, 0.3472], ["P", "2i", 0.3255, 0.6409, 0.7673], ["O", "2i", 0.1164, 0.6704, 0.8886], ["O", "2i", 0.1417, 0.9597, 0.275], ["O", "2i", 0.2651, 0.7913, 0.6039], ["O", "2i", 0.3055, 0.3316, 0.6603], ["O", "2i", 0.3562, 0.2389, 0.0686]], "relaxed_in": "PBE+D3", "starting_structure": "a measured one from the Crystallography Open Database"}, "values": {"electronic_permittivity": 2.78, "static_permittivity": 7.3, "refractive_index": 1.666, "birefringence": 0.033, "lowest_optical_vibration_at_Γ_in_cm⁻¹": 137, "highest_vibration_at_Γ_without_the_longitudinal_shift_in_cm⁻¹": 3393, "highest_vibration_at_Γ_with_the_longitudinal_shift_in_cm⁻¹": 3422}, "notes_on_the_results": {"notes": ["Electronic permittivity ε∞, with the ions held: principal values of 2.73, 2.76 and 2.84, with a mean of 2.78. Well below the gap and above the vibrations, the mean gives a refractive index of 1.666, and the birefringence is 0.033.", "Born charges in e, as means over directions, with their range over an element's sites: Li +1.10, Al +3.14 to +3.26, H +0.57, P +3.40, O −1.71 to −1.50.", "Static permittivity, with the ions free and the cell held: principal values of 6.75, 7.30 and 7.90, with a mean of 7.32. Of the 4.54 that the ions add to the mean, 0.59 comes from the vibration at 440 cm⁻¹ (kinetic energy 46% O and 41% Al), 0.50 from that at 452 cm⁻¹ (58% O and 32% Al) and 0.41 from that at 315 cm⁻¹ (54% Al and 32% O). The lowest vibration that adds 0.1 or more is at 189 cm⁻¹ (73% O and 15% Li), and adds 0.16. The polar vibrations' mean frequency, weighted by what each adds and taken over inverse squares, is 367 cm⁻¹.", "Optical vibrations at Γ, without the longitudinal shift, run from 137 to 3393 cm⁻¹, and number 51. The lowest one's kinetic energy is 88% O and 10% P, and the highest one's 94% H. With the field that a long polar wave brings, the highest frequency in any direction is 3422 cm⁻¹."]}, "run_times": {"this_calculation": ["Our DFT code, PBE+D3 DFPT Γ-point phonons, permittivity and Born charges with their ground state (18 atoms, 72 k-points): 5.4 min on 16 vCPUs (AMD EPYC)."]}}